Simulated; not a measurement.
{"formula": "Pu2Cl2F3", "space_group": "C2/m", "property": "band gap", "method": {"name": "HSE06, without phonons or spin–orbit coupling", "program": "dft", "known_error": "We have no test on such magnets, and in our tests on four magnetic dioxides of actinides HSE06 missed the measured gap by 0.3 eV on average."}, "notes": ["Whether the gap is direct is judged in the zone of the magnetic cell, which is 4 times as large as the crystal's primitive cell and folds its bands.", "Spin–orbit coupling, which is left out, splits a partly filled f shell, and may change this gap markedly.", "The remaining notes are on the crystal's structure and ground state.", "A partly filled 5f shell has several states in r²SCAN, and a calculation can end in one that is up to 0.1 eV per atom above the lowest, with another gap and another ranking of the magnetic orders.", "r²SCAN puts the filled 5f levels of plutonium too high and the empty ones too low, so the real gap may be much wider than r²SCAN's, as it was by 1.5 to 2 eV in our tests of three dioxides.", "r²SCAN can choose the wrong magnetic order, or give one to a crystal that really has none."], "caution": "The crystal's structure or ground state is in some doubt; see the notes after the results.", "structure": {"cell": {"a": 10.324, "b": 3.914, "c": 7.009, "beta": 114.3}, "sites": [["Pu", "4i", 0.3501, 0, 0.7758], ["Cl", "4i", 0.3622, 0, 0.2074], ["F", "2a", 0, 0, 0], ["F", "4i", 0.1578, 0, 0.431]], "relaxed_in": "r²SCAN", "starting_structure": "a calculated one from the Alexandria database"}, "values": {"band_gap_eV": 1.63, "gap_type": "direct", "least_direct_gap_eV": 1.63, "band_gap_with_spin_orbit_eV": null}, "ground_state": {"method": "r²SCAN", "program": "dft", "energy_above_hull_meV_per_atom": 16, "band_gap_eV": 0.5, "band_gap_with_spin_orbit_eV": 0.46, "magnetic_order": "antiferromagnetic"}, "notes_on_the_results": {"notes": ["HSE06 with spin–orbit coupling isn't set up here for magnets. The change that the coupling makes in r²SCAN would leave a gap of 1.58 eV, but what it does to this partly filled shell there needn't hold in HSE06.", "The remaining notes are on the crystal's structure and ground state.", "The ground state's moments on plutonium are the spins alone, without the orbital moments that spin–orbit coupling brings. The real moments on plutonium, and their order, may be quite different, or they may vanish.", "The ground state's band edges weren't searched for again with spin–orbit coupling, so its gap with that may be too wide."]}, "run_times": {"this_property": ["HSE06 single point with band energies (28 atoms, 18 k-points, bands at 8 k-points, spin-polarised): 33 min on 16 vCPUs (Intel Xeon).", "HSE06 single point with band energies (28 atoms, 18 k-points, bands at 8 k-points, spin-polarised): 38 min on 32 vCPUs (Intel Xeon).", "PBEsol+U single point, with its SCF unconverged (28 atoms, 6 k-points, spin-polarised): 4.3 min on 4 vCPUs (Intel Xeon).", "PBEsol+U single point, 2 runs (28 atoms, 6 k-points, spin-polarised): 3.5 to 6.8 min each on 4 vCPUs (Intel Xeon).", "PBEsol+U search for the lowest filling of the orbitals (28 atoms, 6 k-points, spin-polarised, light settings): 12 min on 16 vCPUs (Intel Xeon).", "Together these used 34 vCPU-hours."]}}